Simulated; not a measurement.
{"formula": "HgZnS2", "space_group": "Pmn2_1", "property": "orbital make-up of the electronic states", "method": {"name": "r²SCAN, with Löwdin's projections of the states", "program": "our DFT code", "known_error": "In our tests on 61 crystals, our DFT code and VASP agreed within 0.05 eV on a centre and 1 point on a share nine times in ten, but another choice of orbitals often changes a share by 10 to 60% of itself, and typically moves a centre by 0.1 eV, or by 0.3 for an early metal's d and 0.7 for a metal's p."}, "notes": ["Our DFT code projects the states on free atoms' orbitals, made orthogonal by Löwdin's method, and our own script averages over energy, so counts and shares are approximate.", "A shell's centre is the mean energy of the middle 80% of its filled states, over all its element's atoms, and its marks are the means around their 10% and 90% points. Its count includes its share of the bonds, so a formally empty shell has one too.", "In our tests against measurement (in arXiv:1505.05245 and arXiv:2007.11150), r²SCAN put the d states of Zn and Cd 1.6 to 3.2 eV too high.", "Energies are from the valence-band top, and states are counted down to −17 eV. A shell may have gaps between its marks, so its centre is a mean and needn't be a level. Weight in a distant band can pull a mark far out, and the centre too.", "The shares of the highest filled and the lowest empty state are means over any states that are degenerate with them. Those within 0.3 eV can differ, since a flatter band nearby can outweigh that state.", "These states are calculated without spin–orbit coupling, which would split Hg 5d."], "caution": "Some of these results are doubtful; see the notes after them.", "structure": {"cell": {"a": 3.959, "b": 8.032, "c": 5.66}, "sites": [["Hg", "2a", 0, 0.1402, 0], ["Zn", "2a", 0, 0.6165, 0.0062], ["S", "2a", 0, 0.3956, 0.7342], ["S", "2a", 0, 0.8606, 0.7869]], "relaxed_in": "r²SCAN", "starting_structure": "a calculated one from the Alexandria database"}, "values": {"filled_shells": {"Hg 5d": {"electrons_per_atom": 10.0, "centre_eV": -6.43, "lower_mark_eV": -6.9, "upper_mark_eV": -4.6}, "Zn 3d": {"electrons_per_atom": 10.0, "centre_eV": -6.44, "lower_mark_eV": -6.8, "upper_mark_eV": -5.6}, "S 3p": {"electrons_per_atom": 5.1, "centre_eV": -2.78, "lower_mark_eV": -6.3, "upper_mark_eV": -0.9}}, "shares_within_0.3_eV_of_the_valence_band_top_percent": {"S 3p": 85, "Hg 5d": 10, "Zn 3d": 2, "the rest": 2}, "shares_within_0.3_eV_of_the_conduction_band_bottom_percent": {"S 3p": 17, "Hg 5d": 1, "the rest": 82}, "shares_of_the_highest_filled_state_percent": {"S 3p": 87, "Hg 5d": 10, "Zn 3d": 2, "the rest": 1}, "shares_of_the_lowest_empty_state_percent": {"S 3p": 7, "the rest": 92}}, "ground_state": {"method": "r²SCAN", "program": "our DFT code", "energy_above_hull_meV_per_atom": 31, "magnetic_order": "none"}, "notes_on_the_results": {"notes": ["At the conduction-band bottom the band is so light that few k-points lie near it, so the shares within 0.3 eV of it may be off by 10 points.", "The rest of the states lies in shells that aren't named, such as most elements' outer s, or in no orbital, as between the atoms. At the conduction-band bottom it is so large that the named shells are a poor description. Most metals' empty p shells aren't projected on, so their neighbours' counts and shares take in part of that weight.", "The remaining notes are on the crystal's structure and ground state.", "Without spin–orbit coupling, a narrow gap in r²SCAN of a compound of Sb, Te, Hg or Tl can be too wide as well as too narrow."]}, "run_times": {"this_property": ["Our DFT code, r²SCAN single point with density of states (8 atoms, 160 k-points, 980-point k-mesh for the density of states): 20 s on 16 vCPUs (AMD EPYC)."]}}